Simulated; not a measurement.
{"material": "amorphous Al₅₇Hf₄₃ oxynitride with 5% N", "family": "amorphous high-κ oxides", "design": {"base": "Hf", "second": "Al", "second_percent": 57, "third": null, "third_percent": 0, "fourth": null, "fourth_percent": 0, "nitrogen": 5}, "nominal_atomic_percent": {"Al": 21.32, "Hf": 16.09, "N": 3.13, "O": 59.46}, "method": "One cell of this glass, which learned potentials quenched from the melt and DFT then relaxed. One cell's values scatter about the glass's. Springs kept the hot anions from pairing. So fast a quench leaves more disorder than a real glass has, and the composition may really crystallise or unmix. VASP then calculated the cells in r²SCAN+rVV10 at one k-point, without spin. A cell counts as relaxed if no force is over 0.15 eV/Å. A learned potential proposes how the ions follow a strain or a field, and directions in which it slides are pinned. That can leave one cell's modulus a fifth too high. The moduli are Voigt's averages, an upper bound. Neighbours are counted within 1.32 times the cation's usual distance to its three nearest anions, and their means are over the cations. The mean bond length averages each kind of bond's median. The formation energy is from the elements' crystals and molecules, whose runs had their own cutoff and k-meshes, with no correction. The electrons' responses are plain r²SCAN's. The spectrum is of independent electrons on a finer mesh, with the empty bands raised by HSE06's shift. Tauc's line is fitted where α is 30,000 to 200,000 per cm, and no gap is given where it ends well below the cells' lowest transitions. The index is at 633 nm, from ε∞ in a finite field, with that spectrum's dispersion.", "check_against_measurements": {"summary": "Against measurements on dense films and bulk glasses of oxides and oxynitrides, this method's mean error, and its root-mean-square error in a change, were: density 1% low and 5% (45 cases); Young's modulus 18% low and 21% (29 cases); index 1% high and 3% (34 cases); dielectric constant κ 3% low and 37% (76 cases); Tauc gap 13% low and 23% (31 cases, and 1 with no value). Over amorphous materials of all sorts, they were 1% high and 2% for 50 bond lengths, and 1% high and 13% for 53 coordination numbers. No formation energy or thermal conductivity was compared.", "properties": {"density": {"bar": "met", "least_change_taken_as_resolved": "12%"}, "Young's modulus": {"bar": "missed, with an error in a change of 21% (23% among films), against a bar of 11% and 64% for predicting no change", "least_change_taken_as_resolved": "26%"}, "refractive index": {"bar": "missed, with an error in a change of 4.1% among films, against a bar of 3.5% and 19% for predicting no change", "least_change_taken_as_resolved": "7%"}, "dielectric constant κ": {"bar": "missed, with an error in a change of 37% (45% among films), against a bar of 15% and 90% for predicting no change", "least_change_taken_as_resolved": "57%"}, "Tauc gap": {"bar": "missed, with an error in a change of 23%, against a bar of 9% and 39% for predicting no change", "least_change_taken_as_resolved": "26%"}, "mean bond length": {"bar": "missed, with an error in a change of 2.7% among films, against a bar of 2% and 22% for predicting no change", "least_change_taken_as_resolved": "4%"}, "mean coordination number": {"bar": "missed, with an error in a change of 13% (15% among films), against a bar of 10% and 69% for predicting no change", "least_change_taken_as_resolved": "17%"}}}, "atoms_in_the_cell": {"Al": 21, "Hf": 16, "N": 3, "O": 59}, "density_g_per_cm3": 6.65, "youngs_modulus_gpa": 175.035, "mean_coordination": 5.568, "mean_bond_length_angstrom": 1.981, "formation_energy_ev_per_atom": -3.35, "bulk_modulus_gpa": 134.075, "shear_modulus_gpa": 68.244, "failures": [], "structure_from_the_learned_potential": {"cubic_cell_side_angstrom": 10.355, "positions_angstrom": {"Al": [[5.895, 5.496, 0.456], [9.093, 8.703, 9.293], [10.01, 0.118, 6.73], [4.803, 6.118, 7.978], [1.196, 7.869, 9.99], [2.729, 4.894, 9.565], [3.995, 1.087, 8.632], [3.073, 5.697, 5.904], [8.861, 6.187, 0.954], [1.441, 8.96, 2.446], [6.284, 0.739, 2.747], [6.212, 5.332, 5.542], [10.232, 6.659, 5.997], [1.52, 3.184, 1.728], [1.44, 6.018, 3.479], [4.274, 3.014, 1.762], [5.923, 3.176, 7.457], [9.448, 8.349, 3.377], [3.794, 7.133, 0.701], [4.427, 2.767, 4.819], [9.834, 4.219, 3.432]], "Hf": [[5.197, 9.941, 5.524], [1.187, 0.5, 9.6], [3.761, 10.046, 1.486], [2.319, 3.042, 7.09], [9.092, 1.185, 1.632], [2.481, 8.749, 6.803], [5.444, 8.968, 8.58], [6.78, 8.328, 1.231], [4.755, 7.363, 3.742], [1.549, 1.342, 4.269], [8.022, 5.727, 8.403], [9.821, 3.25, 9.368], [7.75, 0.827, 8.955], [8.941, 2.686, 6.102], [6.916, 3.975, 2.961], [7.622, 8.095, 6.311]], "N": [[7.303, 6.496, 0.003], [8.324, 2.166, 10.309], [6.288, 8.348, 4.843]], "O": [[3.875, 7.713, 8.038], [4.071, 10.081, 7.391], [4.934, 1.327, 1.698], [2.643, 2.439, 2.836], [3.63, 8.683, 5.109], [0.65, 2.103, 0.507], [3.212, 5.107, 7.776], [9.047, 4.059, 7.657], [0.187, 5.444, 4.681], [5.682, 0.65, 9.204], [2.214, 6.517, 10.314], [9.348, 7.997, 5.113], [10.192, 9.89, 2.811], [8.434, 3.749, 4.518], [3.145, 7.979, 2.179], [9.943, 1.419, 8.07], [7.575, 10.139, 1.859], [8.368, 7.565, 2.231], [6.557, 9.766, 7.022], [3.15, 3.979, 5.497], [5.619, 1.136, 4.394], [6.15, 4.749, 8.188], [4.46, 5.826, 9.847], [2.995, 3.796, 0.695], [0.029, 2.462, 2.974], [8.637, 4.886, 2.229], [7.355, 9.107, 9.72], [0.697, 2.661, 5.812], [4.321, 2.619, 7.857], [8.919, 9.444, 7.678], [3.202, 1.55, 5.39], [3.169, 0.741, 10.192], [5.373, 9.296, 2.591], [2.199, 1.253, 8.038], [9.434, 6.966, 7.609], [9.886, 7.525, 10.354], [7.532, 2.06, 2.696], [1.662, 9.259, 0.684], [7.665, 5.979, 6.224], [6.166, 5.713, 3.852], [1.663, 6.907, 6.31], [5.271, 6.714, 1.727], [4.935, 3.47, 3.322], [1.425, 3.813, 8.823], [5.836, 3.589, 5.736], [9.391, 5.049, 9.99], [7.312, 2.11, 7.414], [0.649, 7.505, 3.0], [9.041, 0.836, 5.486], [5.86, 3.928, 1.143], [6.441, 7.291, 7.951], [3.047, 6.17, 4.121], [4.679, 8.645, 0.135], [1.151, 10.042, 5.887], [9.6, 10.215, 10.17], [1.238, 8.947, 8.561], [2.447, 10.266, 3.058], [4.78, 6.188, 6.102], [0.952, 4.754, 2.361]]}}, "structure_relaxed_by_dft": {"cubic_cell_side_angstrom": 10.325, "positions_angstrom": {"Al": [[5.878, 5.476, 0.465], [9.116, 8.615, 9.166], [9.987, 0.143, 6.676], [4.796, 6.101, 7.944], [1.19, 7.838, 9.991], [2.735, 4.879, 9.538], [3.974, 1.087, 8.628], [3.064, 5.676, 5.887], [8.84, 6.176, 0.957], [1.448, 8.924, 2.455], [6.281, 0.715, 2.738], [6.247, 5.323, 5.534], [10.146, 6.626, 6.012], [1.522, 3.176, 1.727], [1.43, 6.002, 3.489], [4.266, 2.995, 1.749], [5.916, 3.151, 7.428], [9.412, 8.335, 3.375], [3.786, 7.102, 0.714], [4.415, 2.767, 4.79], [9.801, 4.213, 3.427]], "Hf": [[5.137, 9.956, 5.521], [1.165, 0.495, 9.573], [3.754, 10.017, 1.49], [2.32, 3.037, 7.078], [9.075, 1.179, 1.618], [2.455, 8.712, 6.79], [5.415, 8.935, 8.558], [6.772, 8.301, 1.198], [4.759, 7.338, 3.748], [1.544, 1.335, 4.256], [7.988, 5.71, 8.394], [9.792, 3.242, 9.329], [7.745, 0.785, 8.936], [8.912, 2.678, 6.08], [6.895, 3.952, 2.953], [7.59, 8.125, 6.295]], "N": [[7.276, 6.479, 0.003], [8.299, 2.166, 10.275], [6.254, 8.371, 4.831]], "O": [[3.845, 7.676, 8.005], [4.021, 10.045, 7.395], [4.935, 1.317, 1.694], [2.651, 2.409, 2.816], [3.61, 8.645, 5.115], [0.642, 2.091, 0.513], [3.206, 5.081, 7.743], [9.032, 4.072, 7.617], [0.17, 5.424, 4.684], [5.655, 0.632, 9.187], [2.215, 6.491, 10.299], [9.327, 7.989, 5.116], [10.173, 9.867, 2.802], [8.397, 3.747, 4.503], [3.136, 7.955, 2.185], [9.912, 1.43, 8.032], [7.561, 10.103, 1.817], [8.335, 7.539, 2.237], [6.509, 9.765, 7.004], [3.132, 3.958, 5.467], [5.607, 1.156, 4.368], [6.14, 4.737, 8.137], [4.454, 5.808, 9.808], [2.991, 3.782, 0.69], [0.044, 2.463, 2.979], [8.614, 4.871, 2.216], [7.35, 9.038, 9.638], [0.695, 2.649, 5.807], [4.316, 2.605, 7.831], [8.875, 9.473, 7.61], [3.224, 1.523, 5.375], [3.147, 0.745, 10.175], [5.373, 9.268, 2.581], [2.177, 1.253, 8.022], [9.372, 7.05, 7.678], [9.856, 7.5, 0.031], [7.526, 2.037, 2.693], [1.657, 9.237, 0.692], [7.716, 5.992, 6.195], [6.179, 5.706, 3.846], [1.624, 6.864, 6.318], [5.257, 6.684, 1.729], [4.91, 3.49, 3.3], [1.426, 3.808, 8.807], [5.835, 3.582, 5.711], [9.351, 5.034, 9.962], [7.308, 2.099, 7.401], [0.638, 7.482, 3.007], [9.014, 0.839, 5.422], [5.852, 3.9, 1.124], [6.407, 7.259, 7.91], [3.036, 6.159, 4.122], [4.661, 8.608, 0.138], [1.155, 10.028, 5.852], [9.556, 10.163, 10.099], [1.187, 8.9, 8.541], [2.448, 10.225, 3.075], [4.784, 6.153, 6.074], [0.953, 4.744, 2.361]]}}, "run_times": ["melt and quench on the learned potential PET-MAD-S 1.6 (with VASP's single points, to correct its pressure), 6 runs (99 to 101 atoms): 4,704 to 6,705 s each on 4 vCPUs (AMD EPYC).", "r²SCAN+rVV10 relaxation in VASP, 6 runs (99 to 101 atoms): 204 to 546 s each on 16 vCPUs (AMD EPYC, Intel Xeon).", "r²SCAN response to a field in VASP, 4 runs (99 atoms): 622 to 1,329 s each on 16 vCPUs (AMD EPYC, Intel Xeon).", "r²SCAN+rVV10 force constants in VASP, 4 runs (99 atoms): 482 to 1,234 s each on 16 vCPUs (AMD EPYC, Intel Xeon).", "r²SCAN+rVV10 elastic constants in VASP, 6 runs (99 to 101 atoms): 681 to 1,773 s each on 16 vCPUs (AMD EPYC, Intel Xeon).", "HSE06 levels in VASP, 4 runs (99 atoms): 146 to 215 s each on 16 vCPUs (AMD EPYC, Intel Xeon).", "r²SCAN optical spectrum in VASP, 4 runs (99 atoms): 379 to 750 s each on 16 vCPUs (AMD EPYC, Intel Xeon)."]}